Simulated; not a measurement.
{"formula": "CsCl", "space_group": "Pm-3m", "property": "the optical frequencies, with the atoms that move in each", "method": {"name": "lattice dynamics at Γ, starting from the crystal as relaxed in vdW-DF3-opt2", "program": "VASP 6.6.1", "run_in": "vdW-DF3-opt2", "as_run": ["VASP calculated the vibrations at Γ from displacements in vdW-DF3-opt2, for the relaxed crystal."], "in_general": "The harmonic frequencies at the zone centre of the primitive cell are calculated in the ground state's own method and magnetic order, for a metal or an insulator. They leave out the longitudinal shift, anharmonicity and the rest of the zone, so they can't show that a crystal is stable. Against 15 or more crystals' measurements, r²SCAN's and HSE06's highest frequency was typically 2 or 3% off, more if soft. Our DFT code gives the force constants, or VASP the forces on displaced atoms, from which our own scripts take them. The scripts impose the crystal's symmetry and the acoustic sum rule, and find the modes."}, "notes": ["VASP calculated the vibrations at Γ from displacements in vdW-DF3-opt2, for the relaxed crystal."], "values": {"lowest_optical_vibration_at_Γ_in_cm⁻¹": 104, "highest_vibration_at_Γ_without_the_longitudinal_shift_in_cm⁻¹": 104}, "structure": {"cell": {"a": 4.075}, "sites": [["Cs", "1a", 0, 0, 0], ["Cl", "1b", 0.5, 0.5, 0.5]], "relaxed_in": "vdW-DF3-opt2", "starting_structure": "a measured one from the Crystallography Open Database"}, "notes_on_the_results": {"notes": ["Optical vibrations at Γ in cm⁻¹: 104 (×3). Its kinetic energy is 79% Cl and 21% Cs. In a polar crystal these are the transverse frequencies.", "Each element's frequency in cm⁻¹, if one of its atoms moved in every primitive cell, all in step, with the other atoms held, as a root mean square over sites and directions: Cs 48 and Cl 92. The root mean square of all the frequencies at Γ, with the three acoustic ones as zero, is 73 cm⁻¹."]}, "run_times": {"this_calculation": ["VASP, vdW-DF3-opt2 forces in one displaced cell for Γ phonons, 2 runs (2 atoms, 128 k-points): 27 to 33 s each on 16 vCPUs."]}}